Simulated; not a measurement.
{"formula": "Cu2In2Te3S", "space_group": "C2", "property": "point defect", "of": {"defect": "Sn on In's site"}, "method": {"name": "HSE06 supercell at one k-point, with the atoms held where r²SCAN+rVV10 left them after a search in PBEsol, and corrected for its size", "program": "VASP 6.6.1, with our DFT code for the band gap and the permittivities, and pydefect 0.10.1 for the correction", "known_error": "Twenty donors' levels were 0.13 eV from measured ones on average, but the eight deeper than 0.1 eV were 0.3 off and the worst 1.2."}, "notes": ["Charges from +1 to −1 were calculated, in a supercell of 48 atoms whose images lie 11.3 Å apart. There, at one mean-value k-point, away from Γ, VASP relaxed eleven defect structures with PBEsol, and then, with r²SCAN+rVV10, the best at each charge that the defect held. A relaxation stops, often at its first step in the second functional, once it is predicted to gain under 4 meV more in the first or 8 meV in the second, and that gain is counted. One that runs out of steps may have up to 50 meV left. The size correction (after Kumagai and Oba) uses a static permittivity of 12.5 to 13.7 by axis, from our DFT code's perturbation theory with r²SCAN. That functional gives this crystal a direct gap of only 0.45 eV, so the permittivity is a rough one, from a coarse k-mesh that avoids the points of high symmetry.", "Only the nearest neighbours are listed, so longer bonds may be left out.", "The remaining notes are on the crystal's structure and ground state.", "r²SCAN+rVV10 puts Cu's and Ag's filled d levels too high, so such a compound's gap is typically 0.6 to 1.1 eV too narrow, and can close.", "With spin–orbit coupling a gap in r²SCAN+rVV10 is usually too narrow, so it needn't be nearer the real one than the gap without."], "caution": "Some of these results are doubtful; see the notes after them.", "structure": {"cell": {"a": 13.473, "b": 6.014, "c": 6.04, "beta": 116.6}, "sites": [["Cu", "4c", 0.1131, 0, 0.8351], ["In", "4c", 0.1203, 0.4564, 0.3844], ["Te", "2a", 0, 0.759, 0], ["Te", "4c", 0.2492, 0.7257, 0.7884], ["S", "2b", 0, 0.2036, 0.5]], "relaxed_in": "r²SCAN+rVV10", "starting_structure": "a calculated one from the Open Quantum Materials Database"}, "values": {"host_band_gap_eV": 0.99, "stable_charges": [1, 0, -1], "transition_levels": [{"charges": "+1/0", "above_valence_band_eV": 0.73, "below_conduction_band_eV": 0.26}, {"charges": "0/-1", "above_valence_band_eV": 0.83, "below_conduction_band_eV": 0.16}]}, "ground_state": {"method": "r²SCAN+rVV10", "program": "our DFT code", "energy_above_hull_meV_per_atom": 20, "magnetic_order": "none"}, "notes_on_the_results": {"notes": ["VASP then ran HSE06 on three of the defect's structures and on the perfect cell, with the atoms held. Those are the states that were stable in r²SCAN or might become so, and the hybrid hasn't tested any other charge. The valence-band top is the perfect cell's highest level, moved by r²SCAN's step from its k-point to the true top, and the gap of 1.0 eV is HSE06's by our DFT code. These values leave out spin–orbit coupling, which narrows the ground state's gap by 0.12 eV.", "As the Fermi level rises through the gap, the defect's charge goes from +1 to 0, then −1. (+1/0) lies 0.73 eV above the valence-band top and 0.26 eV below the conduction-band bottom. (0/−1) lies 0.83 eV above the valence-band top and 0.16 eV below the conduction-band bottom.", "Counting from the valence-band top, the study from r²SCAN+rVV10's energies, in the same gap, has (+1/0) at 0.69 eV; (0/−1) at 0.84 eV.", "At a charge of +1, it has 1 S at 2.51 Å and 3 Te at 2.80 to 2.82 Å, where In had 1 S at 2.54 Å and 3 Te at 2.78 to 2.82 Å. At a charge of 0, with one unpaired electron and 79% of the atoms' spin on one Sn, one S and three Te, it has 1 S at 2.65 Å and 3 Te at 2.89 to 2.91 Å, where In had 1 S at 2.54 Å and 3 Te at 2.78 to 2.82 Å. At a charge of −1, it has 1 S at 2.90 Å and 3 Te at 2.97 to 3.03 Å, where In had 1 S at 2.54 Å and 3 Te at 2.78 to 2.82 Å, and lies 0.5 Å off the site, and one S atom has moved 0.8 Å away from the defect's site.", "Not every starting structure settled in the search for a distortion that traps an electron at a charge of +1, so a lower state at a charge of 0 may have been missed.", "The charge 0 is stable by only 0.05 eV, which is within this method's error, so it may not be stable at all."]}, "run_times": {"this_property": ["Our DFT code, r²SCAN single point, 2 runs (8 atoms): 14 s (50 k-points) and 20 s (200 k-points) on 4 vCPUs.", "Our DFT code, r²SCAN single point with band energies, 3 runs (8 atoms): from 10 s (5×5×5 k-mesh, bands at 4 k-points) to 40 s (96 k-points, bands at 194 k-points) on 4 vCPUs, summing to 67 s.", "Our DFT code, HSE06 single point with band energies (8 atoms, 75 k-points, bands at 1 k-point): 2.0 min on 16 vCPUs (Intel Xeon).", "Our DFT code, HSE06 single point (8 atoms, 75 k-points): 62 s on 16 vCPUs (AMD EPYC).", "Our DFT code, r²SCAN DFPT permittivity and Born charges with their ground state (8 atoms, 48 k-points): 6.6 min on 4 vCPUs (AMD EPYC 9R45).", "Our DFT code, r²SCAN DFPT Γ-point phonons with their ground state (8 atoms, 48 k-points): 29 min on 4 vCPUs (AMD EPYC 9R45).", "pydefect, finite-size charge corrections, 12 runs: 2 to 3 s each on 4 vCPUs (AMD EPYC), summing to 25 s.", "Its runs, timed or not, include those on the perfect crystal, and the semilocal search for the defect's structures."]}}